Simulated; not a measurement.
{"formula": "BiSbTe", "space_group": "Pnma", "property": "lattice thermal conductivity", "of": {"temperature_K": 300}, "method": {"name": "the phonons' Boltzmann equation with three-phonon, four-phonon and isotope scattering but none by electrons, and wave-like tunnelling between branches, on forces from r²SCAN+rVV10", "program": "The DFT code, phono3py 4.13 and FourPhonon 1.3, with our own scripts for the force constants", "known_error": "In our test of r²SCAN near 300 K on 44 crystals that are bonded in three dimensions, it lay typically 13% above single crystals' measured values and 50% above polycrystals', and one in ten was off by a factor of 2. None of those was a metal or a magnet, or held hydrogen."}, "notes": ["The crystal is taken as perfectly ordered, and any mixing of its elements on one kind of site, as in a solid solution, would usually lower the conductivity, and greatly if their masses differ widely.", "The conductivity is a mean over directions, for the perfect lattice as it is at 0 K, whether or not that survives to this temperature.", "The force constants were fitted to the forces in 118 randomly displaced supercells, without the long-range forces of Born charges, which need a gap.", "The strongest bonds set the cubic forces' share, which says little of a loosely held atom.", "The carriers' medians are weighted by the heat that each mode carries, and that of the free path needn't be the product of the other two. These medians follow whichever modes still carry the heat, so more scattering can raise them.", "The carriers' speed along a direction is only its part that way, and the figures that name no direction are of the mean.", "Branches are counted from the lowest at each wavevector.", "The phonons' mesh has 735 wavevectors, and a listed mode's share of the heat is that of all its equivalent wavevectors together. The modes nearest Γ also stand for the longer waves that the mesh misses, so their shares, and those of the lowest frequencies, depend on the mesh.", "Tunnelling between branches is in the conductivity, and is left out of the shares of the heat and of the medians.", "The heat capacity and the diffusivity too are the vibrations' alone.", "The supercells' electrons are smeared by 0.2 eV, which weakens any anomaly that comes from the Fermi surface.", "Wavevectors q are in the reciprocal axes of the conventional cell.", "The vibrations are calculated without spin–orbit coupling, which can shift them with such heavy atoms."], "caution": "Some of these results are doubtful; see the notes after them.", "structure": {"cell": {"a": 8.396, "b": 4.266, "c": 11.088}, "sites": [["Bi", "4c", 0.1492, 0.25, 0.2235], ["Sb", "4c", 0.1145, 0.25, 0.4924], ["Te", "4c", 0.085, 0.25, 0.8487]], "relaxed_in": "r²SCAN+rVV10", "starting_structure": "a calculated one from the Alexandria database"}, "values": {"conductivity_W_per_m_K": 1.2, "conductivity_by_axis_W_per_m_K": {"a": 0.92, "b": 2.1, "c": 0.61}, "isotopically_pure_conductivity_W_per_m_K": 1.2, "conductivity_in_100_nm_grains_W_per_m_K": 0.95, "conductivity_by_axis_within_one_100_nm_grain_W_per_m_K": {"a": 0.74, "b": 1.7, "c": 0.4}, "frequency_below_which_heat_is_carried_in_100_nm_grains_cm-1": {"50%": 41, "90%": 116}, "percent_of_heat_by_the_lowest_three_branches_in_100_nm_grains": 38, "lattice_thermal_diffusivity_mm2_per_s": 0.98, "isochoric_heat_capacity_MJ_per_m3_K": 1.23, "heat_carriers": {"median_free_path_nm": 13, "median_speed_km_per_s": 1.2, "median_lifetime_ps": 12, "percent_of_heat_capacity_that_carries_half_the_heat": 3.0}, "heat_carriers_along_the_best_direction": {"median_speed_km_per_s": 0.95, "median_lifetime_ps": 10, "percent_of_heat_capacity_that_carries_half_the_heat": 3.1}, "heat_carriers_along_the_worst_direction": {"median_speed_km_per_s": 0.84, "median_lifetime_ps": 26, "percent_of_heat_capacity_that_carries_half_the_heat": 0.26}, "frequency_below_which_heat_is_carried_cm-1": {"50%": 32, "90%": 111}, "percent_of_heat_by_frequency_cm-1": {"0 to 20": 32, "20 to 40": 26, "40 to 60": 20, "60 to 80": 5, "80 to 100": 1, "100 to 120": 9, "120 to 140": 2, "over 140": 4}, "percent_of_heat_by_branch": {"1": 18, "2": 16, "3": 15, "4": 4, "5": 4, "6": 3, "7 to 36": 40}, "modes_that_carry_the_most_heat": [{"branch": 3, "at": "q = (0, 1/15, 1/7)", "equivalent_wavevectors": 4, "frequency_cm-1": 19, "speed_km_per_s": 2.6, "lifetime_ps": 45, "percent_of_heat": 2.4}, {"branch": 3, "at": "q = (0, 1/15, 0)", "equivalent_wavevectors": 2, "frequency_cm-1": 16, "speed_km_per_s": 2.8, "lifetime_ps": 48, "percent_of_heat": 1.8}, {"branch": 3, "at": "q = (0, 0, 1/7)", "equivalent_wavevectors": 2, "frequency_cm-1": 9, "speed_km_per_s": 2.1, "lifetime_ps": 110, "percent_of_heat": 1.8}, {"branch": 1, "at": "q = (0, 1/15, 0)", "equivalent_wavevectors": 2, "frequency_cm-1": 8, "speed_km_per_s": 1.4, "lifetime_ps": 170, "percent_of_heat": 1.8}, {"branch": 2, "at": "q = (0, 0, 1/7)", "equivalent_wavevectors": 2, "frequency_cm-1": 6, "speed_km_per_s": 1.4, "lifetime_ps": 230, "percent_of_heat": 1.7}, {"branch": 3, "at": "q = (1/7, 0, 1/7)", "equivalent_wavevectors": 4, "frequency_cm-1": 16, "speed_km_per_s": 2.2, "lifetime_ps": 38, "percent_of_heat": 1.6}, {"branch": 1, "at": "q = (1/7, 1/15, 1/7)", "equivalent_wavevectors": 8, "frequency_cm-1": 12, "speed_km_per_s": 1.4, "lifetime_ps": 50, "percent_of_heat": 1.4}, {"branch": 2, "at": "q = (1/7, 1/15, 1/7)", "equivalent_wavevectors": 8, "frequency_cm-1": 13, "speed_km_per_s": 1.4, "lifetime_ps": 45, "percent_of_heat": 1.3}], "heat_capacity_weighted_anharmonic_linewidth_percent_of_frequency": 2.4, "cubic_forces_at_classical_thermal_displacements_percent_of_harmonic": 21, "four_phonon_percent_of_heat_carrying_phonons_scattering": 15, "tunnelling_percent_of_conductivity": 5}, "ground_state": {"method": "r²SCAN+rVV10", "program": "dft", "energy_above_hull_meV_per_atom": 64, "magnetic_order": "none"}, "notes_on_the_results": {"notes": ["In r²SCAN+rVV10 the crystal has no gap, or one of under 0.1 eV. Heat that electrons carry, which is most of a good metal's, is left out, and so is their scattering of phonons. In our test, InAs, InSb and black phosphorus, whose calculated gaps are under 0.1 eV, came within 13% of their measured conductivities. Cu, TiC and θ-TaN came within 15% of the lattice's part in published calculations that have that scattering, but W was 4 times as high. Al was about 2 to 3.5 times as high as published even without it. TiN, HfN, TaC and NbC, which were checked for their high values, were 4 to 9 times as high as published lattice parts.", "The conductivity would be 21% higher without four-phonon scattering, and 2% lower in the relaxation-time approximation.", "Our own correction for the longest sound waves, which phono3py's mesh samples poorly, gives 9% of the conductivity.", "The grains' walls are taken to scatter every phonon. The conductivity in grains includes 0.06 W/(m K) of tunnelling, which was calculated again with the walls' scattering added to the modes' widths. The values by axis within one grain include tunnelling.", "Tunnelling isn't calculated again for the mean values without four-phonon scattering and with one isotope of each element, but is held at 0.06 W/(m K).", "By the fitted force constants, the lowest optical mode at Γ is 24 cm⁻¹, moving the atoms mostly along a, with 69% of its kinetic energy on Bi and 27% on Te; and the lowest mode of the waves that double the cell, at q = (0, 0, 1/2), is 18 cm⁻¹, moving the atoms mostly along a, with 58% of its kinetic energy on Bi, 28% on Te and 14% on Sb. Under 40 cm⁻¹ the fit can be off by tens of cm⁻¹, and can hide a weak instability. A mode can be low because its atoms are heavy, so these shares needn't show which atom is held most loosely.", "A separate calculation of its harmonic spectrum, by frozen waves, found no imaginary mode at its own wavevectors.", "The remaining notes are on the crystal's structure and ground state.", "The ground state's bands, in r²SCAN+rVV10, touch or overlap only slightly, and that functional can close a real gap.", "Spin–orbit coupling takes the ground state's density of states at the Fermi level from 0.02 to 0.05 per eV per atom."]}, "run_times": {"this_property": ["Drawing of randomly displaced supercells: 1 s on 4 vCPUs (AMD EPYC).", "r²SCAN+rVV10 single point, 122 runs: from 15 s (36 atoms, 12 k-points) to 2.5 min (60 atoms, 32 k-points) on 16 vCPUs (AMD EPYC), summing to 86 min.", "phono3py and FourPhonon, phonon Boltzmann transport with three-phonon scattering and randomly sampled four-phonon processes, after a fit of force constants to given forces (12 atoms, 735 three-phonon q-points): 4.2 min on 16 vCPUs (AMD EPYC).", "Together these used 24 vCPU-hours."]}}